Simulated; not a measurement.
{"series": "The resistance of grain boundaries in V (bcc): the misorientation of the (113) twin, on other planes through [1-10]", "what_changes": "the plane's inclination to (113). A member keeps its usual name, which may be another description of the same boundary.", "about": "These values are gathered from the members' own records, and the series may have further members that aren't given here. A pair of members is compared in the methods that have both. The methods disagree on it if two put it in opposite orders, each by more than any stated margin, and it's otherwise too close to tell if one is within that margin. Signs are counted likewise. A percentage is null where the mean size is within the margin. Agreement between methods doesn't show that they're right.", "quantities": [{"quantity": "the specific resistance at 300 K, in fΩ m²", "methods_and_checks": ["The resistance leaves out the perfect crystals' ballistic one. This method missed its lab check. As a share of what measured polycrystals show for each boundary crossed, which is itself uncertain by up to twofold, the median resistance of clean coincidence boundaries was about 90% in Al, 20% in Cu and 20% in Ni. Against less certain measurements it was about 50% in Au and 80% in Mo. Aluminium's coherent twin resisted 9 times as much as in its one measurement, in each of two programs. Earlier studies by this method missed too, as real boundaries in bulk metals resisted more than the calculated ones."], "members": [{"member": "Σ11 (113)[1-10] symmetric tilt boundary, at 0.0°"}, {"member": "Σ11 (554)/(-1-18)[1-10] asymmetric tilt boundary, at 35.3°"}, {"member": "Σ11 (332)[1-10] symmetric tilt boundary, at 90.0°"}]}]}